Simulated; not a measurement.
{"formula": "Al4(P2S6)3", "space_group": "C2", "property": "point defect", "of": {"defect": "interstitial H"}, "method": {"name": "HSE06 supercell at one k-point, with the atoms held where r²SCAN+rVV10 left them after a search in PBEsol, and corrected for its size", "program": "VASP 6.6.1, with our DFT code for the band gap and the permittivities, and pydefect 0.10.1 for the correction", "known_error": "Hydrogen's levels were 0.09 eV from measured ones on average in eight semiconductors, though in wide gaps it came out deep where a shallow state is also seen."}, "notes": ["Charges from +1 to −1 were calculated, in a supercell of 56 atoms whose images lie 10.2 Å apart. There, at one mean-value k-point, away from Γ, VASP relaxed 13 defect structures with PBEsol, and then, with r²SCAN+rVV10, the best at each charge that the defect held. A relaxation stops, often at its first step in the second functional, once it is predicted to gain under 4 meV more in the first or 8 meV in the second, and that gain is counted. One that runs out of steps may have up to 50 meV left. The size correction (after Kumagai and Oba) uses a static permittivity of 4.6 to 11.2 by axis.", "Only its likeliest places were calculated, so a lower one may have been missed. Only the nearest neighbours are listed, so longer bonds may be left out.", "The remaining notes are on the crystal's structure and ground state.", "The gap in r²SCAN+rVV10 is typically 20 to 30% too narrow, by our tests."], "caution": "Some of these results are doubtful; see the notes after them.", "structure": {"cell": {"a": 17.579, "b": 10.152, "c": 6.72, "beta": 106.93}, "sites": [["Al", "2a", 0, 0, 0], ["Al", "2a", 0, 0.3489, 0], ["Al", "4c", 0.1741, 0.5222, 0.0011], ["P", "4c", 0.015, 0.6827, 0.1686], ["P", "4c", 0.1462, 0.1757, 0.8327], ["P", "4c", 0.1881, 0.1874, 0.1693], ["S", "4c", 0.08, 0.8466, 0.2535], ["S", "4c", 0.0773, 0.0158, 0.7556], ["S", "4c", 0.0784, 0.1773, 0.2327], ["S", "4c", 0.0853, 0.5127, 0.2326], ["S", "4c", 0.087, 0.6712, 0.7557], ["S", "4c", 0.0859, 0.3555, 0.7675], ["S", "4c", 0.246, 0.3584, 0.2469], ["S", "4c", 0.2467, 0.1782, 0.7478], ["S", "4c", 0.2485, 0.5214, 0.7483]], "relaxed_in": "r²SCAN+rVV10", "starting_structure": "a calculated one from the Materials Project"}, "values": {"host_band_gap_eV": 3.21, "stable_charges": [1, -1], "transition_levels": [{"charges": "+1/-1", "above_valence_band_eV": 1.89, "below_conduction_band_eV": 1.32}]}, "ground_state": {"method": "r²SCAN+rVV10", "program": "our DFT code", "energy_above_hull_meV_per_atom": 0, "magnetic_order": "none"}, "notes_on_the_results": {"notes": ["VASP then ran HSE06 on three of the defect's structures and on the perfect cell, with the atoms held. Those are the states that were stable in r²SCAN or might become so, and the hybrid hasn't tested any other charge. The valence-band top is the perfect cell's highest level, moved by r²SCAN's step from its k-point to the true top, and the gap of 3.2 eV is HSE06's by our DFT code.", "As the Fermi level rises through the gap, the defect's charge goes from +1 to −1. (+1/−1) lies 1.89 eV above the valence-band top and 1.32 eV below the conduction-band bottom. It takes more than one electron at once (negative U), and there the charge 0 lies 0.29 eV higher.", "Counting from the valence-band top, the study from r²SCAN+rVV10's energies, in the same gap, has (+1/−1) at 1.87 eV.", "At a charge of +1, it has 1 S at 1.36 Å. At a charge of −1, it has 1 P at 1.39 Å.", "HSE06 often makes so wide a gap too narrow, by a few tenths of an eV or, in the widest, by over 2 eV, so levels may lie further from one edge or both than is given, and one just inside the true gap may be missed."]}, "run_times": {"this_property": ["Our DFT code, r²SCAN single point (28 atoms, 24 k-points): 21 s on 4 vCPUs (AMD EPYC).", "Our DFT code, r²SCAN single point (28 atoms, 60 k-points): 12 s on 16 vCPUs (AMD EPYC).", "Our DFT code, r²SCAN single point with band energies, 3 runs (28 atoms): from 12 s (24 k-points, bands at 17 k-points) to 31 s (24 k-points, bands at 67 k-points) on 16 vCPUs (AMD EPYC), summing to 55 s.", "Our DFT code, HSE06 single point with band energies (28 atoms, 30 k-points, bands at 3 k-points): 3.5 min on 32 vCPUs (AMD EPYC).", "Our DFT code, r²SCAN DFPT Γ-point phonons, permittivity and Born charges with their ground state (28 atoms, 32 k-points, further k-points of its own for the field's response): 3.2 min on 16 vCPUs (AMD EPYC).", "pydefect, finite-size charge corrections, 15 runs: 2 s each on 4 vCPUs, summing to 30 s.", "Its runs, timed or not, include those on the perfect crystal, and the semilocal search for the defect's structures."]}}